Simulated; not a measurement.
{"formula": "La(CO3)F", "space_group": "P-62m", "property": "point defect", "of": {"defect": "Ca on La's site"}, "method": {"name": "HSE06 supercell at one k-point, with the atoms held where r²SCAN left them after a search in PBEsol, and corrected for its size", "program": "VASP 6.6.1, with our DFT code for the band gap and the permittivities, and pydefect 0.10.1 for the correction", "known_error": "Only two deep acceptors' levels were checked, which were 0.06 and 0.13 eV deeper than measured; it binds localised holes less deeply than our study in r²SCAN, by up to 2 eV in the widest gaps."}, "notes": ["Charges from +1 to −1 were calculated, in a supercell of 108 atoms whose images lie 9.8 Å apart. There, at one mean-value k-point, away from Γ, VASP relaxed eight defect structures with PBEsol, and then, with r²SCAN, the best at each charge that the defect held. A relaxation stops, often at its first step in the second functional, once it is predicted to gain under 4 meV more in the first or 8 meV in the second, and that gain is counted. One that runs out of steps may have up to 50 meV left. The size correction (after Kumagai and Oba) uses a static permittivity of 12.6 to 13.6 by axis.", "Only the nearest neighbours are listed, so longer bonds may be left out.", "The remaining notes are on the crystal's structure and ground state.", "The gap in r²SCAN is typically 20 to 30% too narrow, by our tests."], "caution": "Some of these results are doubtful; see the notes after them.", "structure": {"cell": {"a": 7.254, "c": 4.922}, "sites": [["La", "3f", 0.3271, 0, 0], ["C", "3g", 0.6015, 0, 0.5], ["O", "3g", 0.4231, 0, 0.5], ["O", "6i", 0.6853, 0, 0.2715], ["F", "1a", 0, 0, 0], ["F", "2c", "1/3", "2/3", 0]], "relaxed_in": "r²SCAN", "starting_structure": "a calculated one from the Materials Project"}, "values": {"host_band_gap_eV": 6.84, "stable_charges": [0, -1], "further_charges_may_be_stable": true, "transition_levels": [{"charges": "0/-1", "above_valence_band_eV": 0.64, "below_conduction_band_eV": 6.2}]}, "ground_state": {"method": "r²SCAN", "program": "our DFT code", "energy_above_hull_meV_per_atom": 0, "magnetic_order": "none"}, "notes_on_the_results": {"notes": ["The perfect crystal gains by a distortion that a defect or a carrier set off in another calculation, so it is probably unstable at 0 K, and these numbers are for the undistorted form.", "VASP then ran HSE06 on two of the defect's structures and on the perfect cell, with the atoms held. Those are the states that were stable in r²SCAN or might become so, and the hybrid hasn't tested any other charge. The valence-band top is the perfect cell's highest level, moved by r²SCAN's step from its k-point to the true top, and the gap of 6.8 eV is HSE06's by our DFT code.", "As the Fermi level rises through the gap, the defect's charge goes from 0 to −1. (0/−1) lies 0.64 eV above the valence-band top and 6.20 eV below the conduction-band bottom. No positive state was found to be stable in the gap (but no starting structure put a second hole into the first one's distortion).", "Counting from the valence-band top, the study from r²SCAN's energies, in the same gap, has (0/−1) at 1.49 eV. That study's energy at a charge of 0 isn't plain r²SCAN's, whose self-interaction tends to spread a carrier. The trapped hole's energy is taken from its orbital, as calculated in the same structure without that carrier.", "At a charge of −1, it has 3 F at 2.29 to 2.41 Å and 8 O at 2.48 to 3.07 Å, where La had 3 F at 2.37 to 2.44 Å and 8 O at 2.56 to 2.92 Å. At a charge of 0, with one unpaired electron and 81% of the atoms' spin on two O, it has 3 F at 2.26 to 2.45 Å and 4 O at 2.41 to 2.50 Å, where La had 3 F at 2.37 to 2.44 Å and 8 O at 2.56 to 2.92 Å (of which 4 O are now 2.95 to 3.15 Å away), and lies 0.3 Å off the site.", "With self-interaction taken out, the study in r²SCAN traps a hole 1.49 eV from the valence-band top, at a charge of 0. Methods can differ by half an eV or more on such a carrier, even on one structure.", "At a charge of +1 at least one starting structure didn't settle, or rearranged the whole cell, and is left out. Much of the conduction-band bottom lies on La, whose 4f levels r²SCAN misplaces, so the defect's levels are less sure than usual.", "HSE06 often makes so wide a gap too narrow, by a few tenths of an eV or, in the widest, by over 2 eV, so levels may lie further from one edge or both than is given, and one just inside the true gap may be missed."]}, "run_times": {"this_property": ["Our DFT code, r²SCAN single point (18 atoms, 80 k-points): 11 s on 4 vCPUs (AMD EPYC).", "Our DFT code, HSE06 single point with band energies (18 atoms, 36 k-points, bands at 2 k-points): 55 s on 16 vCPUs (AMD EPYC).", "Our DFT code, r²SCAN single point with band energies (18 atoms, 96 k-points, bands at 4 k-points): 11 s on 4 vCPUs (AMD EPYC).", "Our DFT code, r²SCAN DFPT Γ-point phonons, permittivity and Born charges with their ground state (18 atoms, 80 k-points, further k-points of its own for the field's response): 50 s on 16 vCPUs (AMD EPYC).", "pydefect, finite-size charge corrections, 20 runs: 2 to 4 s each on 4 vCPUs, summing to 52 s.", "Its runs, timed or not, include those on the perfect crystal, and the semilocal search for the defect's structures."]}}